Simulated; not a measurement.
{"formula": "Ag4Ni2F9", "space_group": "C2/c", "property": "band gap", "method": {"name": "HSE06, without phonons or spin–orbit coupling", "program": "dft", "known_error": "In our tests HSE06 and r²SCAN disagreed on which magnets are half-metals, as on Co₂MnSi and Co₂FeSi, and we have no test of one spin's gap against measurement."}, "notes": ["HSE06 exaggerates a metal's splitting of the spins, and can make a half-metal of one that really has no such gap, or no moments.", "The calculation keeps the crystal's symmetry, so it could miss a gap that needs orbitals or charges to order, or atoms to pair.", "The remaining notes are on the crystal's structure and ground state.", "r²SCAN+U can choose the wrong magnetic order, or give one to a crystal that really has none."], "caution": "Some of these results are doubtful; see the notes after them.", "values": {"band_gap_eV": 0.0, "gap_of_one_spin_eV": 3.55, "sizes_of_the_largest_moments_within_atomic_spheres_μB": {"Ni": 1.75, "Ag": 0.2}}, "structure": {"cell": {"a": 9.985, "b": 5.706, "c": 14.872, "beta": 96.17}, "sites": [["Ag", "8f", 0.1632, 0.0182, 0.1862], ["Ag", "8f", 0.1787, 0.0312, 0.4823], ["Ni", "8f", 0.0052, 0.4898, 0.845], ["F", "4e", 0, 0.7693, 0.25], ["F", "8f", 0.0019, 0.2019, 0.4078], ["F", "8f", 0.1317, 0.3737, 0.2564], ["F", "8f", 0.1394, 0.3306, 0.5999], ["F", "8f", 0.1599, 0.3555, 0.9222]], "relaxed_in": "r²SCAN+U (U = 2.4 eV on Ni)", "starting_structure": "a calculated one from the Alexandria database"}, "ground_state": {"method": "r²SCAN+U", "program": "dft", "energy_above_hull_meV_per_atom": 64, "band_gap_eV": 0.0, "magnetic_order": "ferromagnetic", "kind_of_order_is_decided_in_this_method": false}, "notes_on_the_results": {"notes": ["It is a half-metal in HSE06: the majority spin has a gap of 3.55 eV, with the Fermi level about 0.7 eV above the gap's lower edge.", "In r²SCAN+U it is a half-metal too.", "HSE06's run for the gap ends with other moments than the ground state's: the net moment per formula unit goes from 3.00 to 5.00 μB.", "The remaining notes are on the crystal's structure and ground state.", "The magnetic order is undecided, since the lowest states are too close to rank with confidence.", "The ground state's Fermi level lies about 0.1 eV below a gap of about 1.8 eV, with 2 holes between them for every 30 atoms.", "The crystal comes out as a metal with its U, which suits insulators: a U favours moments, and an order of charges or orbitals that would open a gap can be missed."]}, "run_times": {"this_property": ["HSE06 single point with band energies, 2 runs (30 atoms, 50 k-points, bands at 11 k-points, spin-polarised): 2.9 min each on 32 vCPUs (AMD EPYC).", "PBEsol+U single point, 2 runs (30 atoms, 9 k-points, spin-polarised): 17 to 18 s each on 4 vCPUs (AMD EPYC).", "PBEsol+U search for the lowest filling of the orbitals (30 atoms, 9 k-points, spin-polarised, light settings): 1.7 min on 4 vCPUs (AMD EPYC).", "Together these used 3.2 vCPU-hours."]}}